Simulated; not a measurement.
{"formula": "VS2", "space_group": "R-3m", "property": "optical response and colour of a metal", "method": {"name": "r²SCAN+rVV10", "program": "dft", "known_error": "In our tests on 21 metals, its reflectance near 633 nm missed the measured one by 4 percentage points in the median, but by 19 to 28 in copper, TiN and AuAl₂, and in an earlier test by 38 in VN."}, "notes": ["The spectrum is that of independent particles, without local fields or spin–orbit coupling. The free electrons' damping isn't calculated, but taken as 0.1 eV. The transitions between bands are smeared by 0.1 eV, and their lifetimes, which would smooth peaks and dips, are left out.", "A reflectance is a flat surface's at normal incidence, and the colour is that of its mirror reflection in daylight. They and ε are means over polarisations. The film is free-standing and has that mean ε, and the sunlight is AM1.5G. The sphere is far smaller than the wavelength, and a value for a range is a mean over photon energy. The dip is the lowest clear local minimum from 390 to 750 nm, and its place is only rough.", "These are the figures of the magnetic order that is given, and can change much with that order. The plasma energy and colour can be far off if the moments are false. Local fields would change ε most for light polarised perpendicular to its layers.", "The remaining notes are on the crystal's structure and ground state.", "r²SCAN+rVV10 can give a metal moments that are too large, or that the real one lacks, and can choose the wrong order."], "caution": "Some of these results are doubtful; see the notes after them.", "values": {"unscreened_plasma_energy_of_free_electrons_eV": null, "polarisation_of_plasmon_and_onset": "none, as they are those of the mean ε", "lowest_plasmon_eV": null, "interband_onset_eV": null, "reflectance_percent": {"450 nm": 30, "550 nm": 42, "633 nm": 47, "650 nm": 45}, "permittivity_at_633_nm": {"ε1": 4.0, "ε2": 17}, "dip_in_reflectance": {"wavelength_nm": 420, "reflectance_percent": 26}, "interband_ε2": {"0.5 eV": 29, "0.75 eV": 22, "1 eV": 26, "1.25 eV": 19, "1.5 eV": 10, "2 eV": 16, "3 eV": 4.8, "5 eV": 11}, "colour_CIELAB": {"L*": 71, "a*": -1, "b*": 15, "C*": 15}, "sunlight_absorbed_by_an_opaque_piece_percent": 58, "daylight_through_a_10_nm_film_percent": 41, "width_of_hyperbolic_range_eV": 0.0, "absorption_of_a_small_sphere_in_water_um2_per_um3": {"400 to 700 nm": 16, "700 to 1350 nm": 5.1}, "mean_interband_ε2_from_800_to_2500_nm": 21}, "structure": {"cell": {"a": 3.247, "c": 17.826}, "sites": [["V", "3a", 0, 0, 0], ["S", "6c", 0, 0, 0.2533]], "relaxed_in": "r²SCAN+rVV10", "starting_structure": "a calculated one from the Alexandria database"}, "ground_state": {"method": "r²SCAN+rVV10", "program": "dft", "energy_above_hull_meV_per_atom": 34, "magnetic_order": "ferromagnetic", "kind_of_order_is_decided_in_this_method": false}, "notes_on_the_results": {"notes": ["In this method it is a semimetal, whose few free carriers depend on how the Fermi level is smeared. Their plasma energy comes out about 0.7 eV (0.8 across c and 0.4 along c), which is too rough to count as a value, and the plasmon gets none either.", "Up to 8 eV, the mean ε₂ of the transitions between bands has local peaks of 30 at 0.5 eV, 17 at 1.9 eV and 12 at 4.0 eV. It is already over 1 at 0.3 eV, the lowest energy that is looked at, so no onset is given.", "At 633 nm, by axis, ε is 0.92 + 23i across c and 10 + 3.7i along c. Depending on the polarisation, it reflects 55% across c and 29% along c, a contrast of 26 points.", "Between 0.5 and 5 eV, a small sphere of it in water absorbs with its most prominent peak at 2.64 eV, where its cross-section for each volume is 24 μm² per μm³ and ε is −0.08 + 7.0i for the polarisation that absorbs most. By 5 eV that cross-section has risen further, to 48. The sphere's plasmon needs ε₁ near −3.5 and a small ε₂.", "From 5.87 eV to 6.65 eV, ε₁ is negative for one polarisation and positive for another, and that is the widest of several such stretches. But to count as hyperbolic it has to be larger in size than ε₂ in both, and no such range is 0.05 eV wide. Within that stretch it comes nearest at 6.24 eV, where ε is −2.2 + 3.9i across c and 1.6 + 5.3i along c.", "The remaining notes are on the crystal's structure and ground state.", "Another structure of this formula, one from the Materials Project in space group P6_3/mmc, lies 20 meV per atom below the crystal.", "The magnetic order is undecided, since the lowest states are too close to rank with confidence.", "The V ions lie on a symmetry axis and, by a rough count from the net moment, may have their d level partly filled, and no run started from a Jahn–Teller distortion that alternates from ion to ion. So r²SCAN+rVV10 could have missed a gap that needs such a distortion, or an order of the orbitals or charges.", "The ground state's bands, in r²SCAN+rVV10, touch or overlap only slightly, and that functional can close a real gap."]}, "run_times": {"this_property": ["r²SCAN+rVV10 single point with independent-particle optics (3 atoms, 4,800 k-points, 35 bands, k·p interpolation between the k-points, spin-polarised): 24 s on 16 vCPUs (AMD EPYC)."]}}